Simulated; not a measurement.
{"formula": "Mg4Ag3Bi", "space_group": "R-3m", "property": "electric field gradients and quadrupole couplings", "method": {"name": "r²SCAN", "program": "dft", "known_error": "In our tests on 74 crystals, 83 quadrupole couplings of various elements lay typically 10% from the measured ones, and within 25% four times in five, though small ones can be far off."}, "notes": ["The gradients are for atoms at rest. Vzz is the tensor's principal value of largest size. A coupling is the size of eQVzz/h, for the isotope's tabulated quadrupole moment Q (Stone, IAEA, INDC(NDS)-0833, 2021, and for Bi arXiv:2503.19488). A site's number counts its element's sites in the structure's order. The gradients are calculated with harder PAW data than usual, which can change the gradients at elements other than Bi by about a tenth.", "Spin–orbit coupling is left out, which can move the gradients at and beside Bi. In our tests it moved some heavy elements' by next to nothing, and Bi's in Bi₂Se₃ by over half."], "structure": {"cell": {"a": 4.705, "c": 25.769}, "sites": [["Mg", "6c", 0, 0, 0.1107], ["Mg", "6c", 0, 0, 0.3731], ["Ag", "3a", 0, 0, 0], ["Ag", "6c", 0, 0, 0.2664], ["Bi", "3b", 0, 0, 0.5]], "relaxed_in": "r²SCAN", "starting_structure": "a calculated one from the Alexandria database"}, "values": {"sites": {"Mg1": {"Vzz_1e21_V_per_m2": 0.0}, "Mg2": {"Vzz_1e21_V_per_m2": 0.96, "asymmetry": 0.0, "isotope": "25Mg", "quadrupole_coupling_size_MHz": 4.61, "highest_NQR_line_MHz": 1.38}, "Ag1": {"Vzz_1e21_V_per_m2": -1.25, "asymmetry": 0.0}, "Ag2": {"Vzz_1e21_V_per_m2": 5.29, "asymmetry": 0.0}, "Bi": {"Vzz_1e21_V_per_m2": 27.7, "asymmetry": 0.0, "Vzz_axis": "along c (towards a neighbouring Mg)", "isotope": "209Bi", "quadrupole_coupling_size_MHz": 283, "highest_NQR_line_MHz": 47.1}}}, "ground_state": {"method": "r²SCAN", "program": "dft", "energy_above_hull_meV_per_atom": 78, "magnetic_order": "none"}, "notes_on_the_results": {"notes": ["By Löwdin's projections, Bi's p orbital along the axis of Vzz holds 1.49 electrons, and the two across it 1.59 each on average. These counts move charge from anions to cations, so they compare only between sites with like neighbours, and to about 0.03 electron. In our tests an imbalance of under 0.2 electron followed the gradient poorly.", "At Mg1, Vzz is under 0.005 in size, and is counted as zero.", "At Mg2, Ag1 and Ag2, a coarser mesh of k-points may change the gradient by up to a quarter, or by 0.04 × 10²¹ V/m² where it is small."]}, "run_times": {"this_property": ["r²SCAN single point with electric field gradients, 2 runs (8 atoms, 800 eV cutoff): 23 s (1,323 k-points) and 40 s (2,916 k-points) on 16 vCPUs (AMD EPYC).", "r²SCAN single point (8 atoms, 578 k-points): 19 s on 4 vCPUs (AMD EPYC).", "Together these used 18 vCPU-minutes."]}}